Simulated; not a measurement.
{"material": "amorphous In₆₄Sn₃₁Zn₅ oxide", "family": "amorphous oxide semiconductors", "design": {"base": "In", "second": "Sn", "second_percent": 31, "third": "Zn", "third_percent": 5, "fourth": null, "fourth_percent": 0}, "nominal_atomic_percent": {"In": 24.33, "O": 61.98, "Sn": 11.79, "Zn": 1.9}, "method": "The learned potential PET-MAD-S 1.6 cooled 6 melts of about 99 atoms (starting temperature 3500 to 4200 K) at 81 to 280 K/ps, with its pressure corrected to DFT's, to 45% of their starting temperature, and then to 300 K in a few ps. r²SCAN+rVV10 then relaxed each glass's atoms and volume at 0 K. Springs kept the hot anions from pairing. So fast a quench leaves more disorder than a real glass has, and the composition may really crystallise or unmix. VASP then calculated the cells in r²SCAN+rVV10 at one k-point, without spin. A cell counts as relaxed if no force is over 0.15 eV/Å. A learned potential proposes how the ions follow a strain or a field, and directions in which it slides are pinned. That can leave one cell's modulus a fifth too high. The moduli are Voigt's averages, an upper bound. Neighbours are counted within 1.32 times the cation's usual distance to its three nearest anions, and their means are over the cations. The mean bond length averages each kind of bond's median. The formation energy is from the elements' crystals and molecules, whose runs had their own cutoff and k-meshes, with no correction. The electrons' responses are plain r²SCAN's. ε∞ is from our DFT code, by perturbation theory on a 3×3×3 mesh, with the cells as VASP had relaxed them. The ions' part of κ is VASP's, with Born charges from a finite field at one k-point. The spectrum is VASP's, of independent electrons on a 3×3×3 mesh, with the empty bands raised by HSE06's shift. Tauc's line is fitted where α is 30,000 to 200,000 per cm, and no gap is given where it ends well below the cells' lowest transitions. The index is at 633 nm, from our DFT code's ε∞, with that spectrum's dispersion.", "check_against_measurements": {"summary": "Against measurements on dense films and bulk glasses of oxides and oxynitrides, this method's mean error, and its root-mean-square error in a change, were: density 1% low and 5% (45 cases); Young's modulus 18% low and 21% (29 cases); index 1% high and 3% (34 cases); dielectric constant κ 3% low and 37% (76 cases); Tauc gap 13% low and 23% (31 cases, and 1 with no value). Over amorphous materials of all sorts, they were 1% high and 2% for 50 bond lengths, and 1% high and 13% for 53 coordination numbers. No formation energy or thermal conductivity was compared. Those cases had ε∞ from VASP's finite field at one k-point, so the index and κ with our DFT code's ε∞ haven't been compared with measurements.", "properties": {"density": {"bar": "met", "least_change_taken_as_resolved": "12%"}, "Young's modulus": {"bar": "missed, with an error in a change of 21% (23% among films), against a bar of 11% and 64% for predicting no change", "least_change_taken_as_resolved": "26%"}, "refractive index": {"bar": "missed, with an error in a change of 4.1% among films, against a bar of 3.5% and 19% for predicting no change", "least_change_taken_as_resolved": "7%"}, "dielectric constant κ": {"bar": "missed, with an error in a change of 37% (45% among films), against a bar of 15% and 90% for predicting no change", "least_change_taken_as_resolved": "57%"}, "mean bond length": {"bar": "missed, with an error in a change of 2.7% among films, against a bar of 2% and 22% for predicting no change", "least_change_taken_as_resolved": "4%"}, "mean coordination number": {"bar": "missed, with an error in a change of 13% (15% among films), against a bar of 10% and 69% for predicting no change", "least_change_taken_as_resolved": "17%"}}}, "density_g_per_cm3": {"mean": 6.737, "standard_error": 0.047, "cells": 6}, "youngs_modulus_gpa": {"mean": 106.682, "standard_error": 4.256, "cells": 6}, "refractive_index": {"mean": 2.18, "standard_error": 0.016, "cells": 4}, "static_dielectric_constant": {"mean": 19.015, "standard_error": 3.153, "cells": 4}, "mean_coordination": {"mean": 5.698, "standard_error": 0.062, "cells": 6}, "mean_bond_length_angstrom": {"mean": 2.127, "standard_error": 0.003, "cells": 6}, "formation_energy_ev_per_atom": {"mean": -1.762, "standard_error": 0.006, "cells": 6}, "reuss_lower_bound_on_youngs_modulus_gpa": 83.472, "neighbours": {"In": {"O": {"number": 5.743, "median_distance_angstrom": 2.167}}, "O": {"In": {"number": 2.253, "median_distance_angstrom": 2.167}, "Sn": {"number": 1.101, "median_distance_angstrom": 2.059}, "Zn": {"number": 0.139, "median_distance_angstrom": 2.017}}, "Sn": {"O": {"number": 5.771, "median_distance_angstrom": 2.059}}, "Zn": {"O": {"number": 4.636, "median_distance_angstrom": 2.017}}}, "notes_on_the_results": {"remarks": ["4 of the 6 melts showed Bragg peaks at first, and ended amorphous only when cooled again, faster.", "HSE06's highest filled and lowest empty levels at Γ, which may be a defect's, lie 2.25, 2.16, 2.03, 2.05 eV apart in the cells. It puts the six levels on each side of the gap 1.10 eV further apart, on average, than r²SCAN does.", "No Tauc gap is given, since the fitted line ends below the cells' lowest transitions.", "The cells' own indices are 2.185, 2.138, 2.179, 2.218, and those cells' mean density is 6.745 g/cm³."]}, "run_times": ["r²SCAN response to a field in our DFT code, 4 runs (97 to 100 atoms): 28 to 35 s each on one H100."]}